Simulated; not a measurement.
{"formula": "Pd2AuTe3", "space_group": "P-3m1", "property": "relaxed structure and formation energy", "method": {"name": "r²SCAN", "program": "our DFT code", "known_error": "On compounds other than oxides and halides in our tests, it missed measured formation enthalpies by 0.06 eV per atom and volumes by 1.6% on average. Its competing phases and elements may have used any of our builds. Put on one zero, their energies agreed within 0.13 meV per atom in nine of ten, but about one magnetic run in fifty ended in another state."}, "notes": ["A learned potential took the relaxation's first steps, and DFT finished it. No distortion of lower symmetry was looked for, except any that an order of spins or orbitals brings, so the crystal may be unstable against one.", "The values with spin–orbit coupling rest on a further run, with no atom moved. All the others leave it out. In our tests on six compounds, our DFT code and VASP differed by 0.01 eV per atom on average in the coupling's effect on the formation energy.", "The hull is built from a list of measured and predicted phases of these elements, in the same method. Most of those were relaxed by a learned potential and then loosely by DFT, which in a few left the potential's cell as it was.", "In our tests the cohesive energies of 22 transition metals missed by 0.4 eV per atom on average, and a compound carries its elements' errors in proportion.", "The states at the Fermi level are averaged over about 0.1 eV.", "A label such as Pd1 counts that element's sites, in the structure's order.", "The formation energy is relative to fcc Pd (ferromagnetic in r²SCAN, unlike the real metal; the moments lower that metal by about 10 meV per Pd atom), fcc Au and trigonal Te.", "Our list of phases has no other structure of this formula, so none was compared."], "values": {"formation_energy_eV_per_atom": -0.226, "energy_above_hull_meV_per_atom": 66, "cohesive_energy_eV_per_atom": 3.3, "band_gap_eV": 0.0, "states_at_fermi_level_per_eV_per_atom": 0.37, "unenhanced_sommerfeld_coefficient_mJ_per_K2_per_mol_of_atoms": 0.86, "density_g_per_cm3": 9.28, "volume_Å3_per_atom": 23.63, "magnetic_order": "none", "formation_energy_with_spin_orbit_eV_per_atom": -0.212, "band_gap_with_spin_orbit_eV": 0.0, "states_at_fermi_level_with_spin_orbit_per_eV_per_atom": 0.36, "dimensions_of_bonding": 3, "is_polar": false, "nearest_neighbours_Å": {"Pd–Te": 2.61, "Pd–Au": 2.88}, "neighbours": {"Pd1": "6 Te at 2.78 Å [PdTe₆ octahedron, angles 81 to 99°]", "Pd2": "4 Te at 2.61 Å and 2 Au at 2.88 Å", "Au": "3 Pd at 2.88 Å and 3 Te at 3.01 Å", "Te": "3 Pd (2 at 2.61 and 1 at 2.78 Å) and 1 Au at 3.01 Å"}, "shortest_distances_of_other_pairs_Å": {"Pd–Pd": 4.0}, "lowest_mixture_of_other_formulas": [{"formula": "PdTe2", "space_group": "P-3m1", "share_of_atoms": 0.625, "formation_energy_eV_per_atom": -0.334, "structure_is_from": "the Materials Project"}, {"formula": "Pd3Te2", "space_group": "R32", "share_of_atoms": 0.208, "formation_energy_eV_per_atom": -0.398, "structure_is_from": "OQMD"}, {"formula": "Au", "share_of_atoms": 0.167}], "energy_above_that_mixture_meV_per_atom": 66}, "structure": {"cell": {"a": 7.99, "c": 5.128}, "sites": [["Pd", "1a", 0, 0, 0], ["Pd", "3e", 0.5, 0, 0], ["Au", "2d", "1/3", "2/3", 0.335], ["Te", "6i", 0.1762, 0.8238, 0.7413]], "relaxed_in": "r²SCAN", "before_relaxation": {"source": "a calculated one from the Alexandria database", "space_group": "P-3m1", "cell": {"a": 8.032, "c": 5.156}, "sites": [["Pd", "1a", 0, 0, 0], ["Pd", "3e", 0.5, 0, 0], ["Au", "2d", "1/3", "2/3", 0.337], ["Te", "6i", 0.1755, 0.8245, 0.7407]]}}, "notes_on_the_results": {"notes": ["Through its 6 Te, Pd1 shares edges with 6 Pd, and corners with 6 Au. Through its 4 Te, Pd2 shares edges with 2 Pd and 2 Au, and corners with 4 Pd (Pd–Te–Pd 100°). Through its 3 Te, Au shares edges with 3 Pd, and corners with 3 Pd.", "No lower state came from starting with parallel spins."]}, "run_times": {"relaxation_and_ground_state": ["The learned potential PET-MAD, first guess at the structure, which DFT may not use (12 atoms): 22 s on 4 vCPUs (AMD EPYC).", "Our DFT code, r²SCAN single point, 4 runs (12 atoms): from 25 s (144 k-points, light settings) to 49 s (144 k-points, spin-polarised, light settings) on 4 vCPUs (Intel Xeon), summing to 2.6 min.", "Our DFT code, r²SCAN single point (12 atoms, 480 k-points): 24 s on 16 vCPUs (Intel Xeon).", "Our DFT code, r²SCAN relaxation (12 atoms, 180 k-points, 5 steps): 19 s on 16 vCPUs (Intel Xeon).", "Our DFT code, r²SCAN single point with band energies (12 atoms, 200 k-points, bands at 132 k-points): 10 s on 16 vCPUs (AMD EPYC).", "Our DFT code, r²SCAN single point with density of states (12 atoms, 72 k-points, 576-point k-mesh for the density of states): 7 s on 16 vCPUs (AMD EPYC).", "Our DFT code, r²SCAN+SOC single point with density of states (12 atoms, 72 k-points, 576-point k-mesh for the density of states): 44 s on 16 vCPUs (Intel Xeon).", "Together these used 40 vCPU-minutes."]}}